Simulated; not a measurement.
{"formula": "WTe2", "space_group": "Pmn2_1", "property": "the optical frequencies, with the atoms that move in each", "method": {"name": "lattice dynamics at Γ, starting from the crystal as relaxed in revTPSS", "program": "VASP 6.6.1", "run_in": "revTPSS", "as_run": ["VASP calculated the vibrations at Γ from displacements in revTPSS, for the relaxed crystal."], "in_general": "The harmonic frequencies at the zone centre of the primitive cell are calculated in the ground state's own method and magnetic order, for a metal or an insulator. They leave out the longitudinal shift, anharmonicity and the rest of the zone, so they can't show that a crystal is stable. Against 15 or more crystals' measurements, r²SCAN's and HSE06's highest frequency was typically 2 or 3% off, more if soft. Our DFT code gives the force constants, or VASP the forces on displaced atoms, from which our own scripts take them. The scripts impose the crystal's symmetry and the acoustic sum rule, and find the modes."}, "notes": ["VASP calculated the vibrations at Γ from displacements in revTPSS, for the relaxed crystal."], "caution": "Some of these results are doubtful; see the notes after them.", "values": {"lowest_optical_vibration_at_Γ_in_cm⁻¹": 4, "highest_vibration_at_Γ_without_the_longitudinal_shift_in_cm⁻¹": 240}, "structure": {"cell": {"a": 3.439, "b": 6.254, "c": 14.706}, "sites": [["W", "2a", 0, 0.0574, 0], ["W", "2a", 0, 0.5873, 0.4856], ["Te", "2a", 0, 0.1938, 0.3932], ["Te", "2a", 0, 0.3126, 0.8504], ["Te", "2a", 0, 0.6639, 0.0923], ["Te", "2a", 0, 0.8421, 0.6352]], "relaxed_in": "revTPSS", "starting_structure": "a calculated one from the Materials Project"}, "notes_on_the_results": {"notes": ["Optical vibrations at Γ in cm⁻¹, each with the element that has the largest share of its kinetic energy: 4 (58% Te), 18 (57% Te), 19 (58% Te), 80 (83% Te), 84 (84% Te), 90 (64% Te), 91 (65% Te), 110 (99% Te), 110 (100% Te), 114 (93% Te), 116 (92% Te), 119 (83% Te), 120 (84% Te), 129 (94% Te), 131 (84% Te), 132 (91% Te), 132 (89% Te), 133 (90% Te), 134 (88% Te), 157 (50% W), 157 (50% W), 159 (87% Te), 162 (87% Te), 166 (64% W), 166 (64% W), 177 (58% Te), 178 (59% Te), 215 (81% W), 216 (66% W), 218 (64% W), 218 (78% W), 240 (51% W), 240 (51% W).", "The lowest frequency is too near zero to tell whether the crystal would distort, since for such a vibration a real one under 20 cm⁻¹ can't be told from an imaginary one.", "Each element's frequency in cm⁻¹, if one of its atoms moved in every primitive cell, all in step, with the other atoms held, as a root mean square over sites and directions: W 162 and Te 133. That leaves out the forces between an atom and its own copies, the nearest 3.4 Å away, so an atom that moved alone could be far faster. The root mean square of all the frequencies at Γ, with the three acoustic ones as zero, is 143 cm⁻¹."], "on_the_method": {"caveats": ["The lowest frequency is too near zero to tell whether the crystal would distort, since for such a vibration a real one under 20 cm⁻¹ can't be told from an imaginary one."]}}, "run_times": {"this_calculation": ["VASP, revTPSS forces in one displaced cell for Γ phonons, 24 runs (12 atoms, 294 k-points): 7.8 to 38 min each on 16 vCPUs, summing to 6.7 h."]}}